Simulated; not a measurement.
{"material": "amorphous Nb₄₄Si₃₄Ti₂₂ oxide", "family": "optical oxide films and glasses", "design": {"base": "Nb", "second": "Ti", "second_percent": 22, "third": "Si", "third_percent": 34, "fourth": null, "fourth_percent": 0}, "nominal_atomic_percent": {"Nb": 13.66, "O": 68.94, "Si": 10.56, "Ti": 6.83}, "method": "The learned potential PET-MAD-S 1.6 cooled 6 melts of about 102 atoms (starting temperature 3600 to 4300 K) at 80 to 95 K/ps, with its pressure corrected to DFT's, to 45% of their starting temperature, and then to 300 K in a few ps. r²SCAN+rVV10 then relaxed each glass's atoms and volume at 0 K. Springs kept the hot anions from pairing. So fast a quench leaves more disorder than a real glass has, and the composition may really crystallise or unmix. VASP then calculated the cells in r²SCAN+rVV10 at one k-point, without spin. A cell counts as relaxed if no force is over 0.15 eV/Å. A learned potential proposes how the ions follow a strain or a field, and directions in which it slides are pinned. That can leave one cell's modulus a fifth too high. The moduli are Voigt's averages, an upper bound. Neighbours are counted within 1.32 times the cation's usual distance to its three nearest anions, and their means are over the cations. The mean bond length averages each kind of bond's median. The formation energy is from the elements' crystals and molecules, whose runs had their own cutoff and k-meshes, with no correction. The electrons' responses are plain r²SCAN's. The spectrum is of independent electrons on a finer mesh, with the empty bands raised by HSE06's shift. Tauc's line is fitted where α is 30,000 to 200,000 per cm, and no gap is given where it ends well below the cells' lowest transitions. The index is at 633 nm, from ε∞ in a finite field, with that spectrum's dispersion.", "check_against_measurements": {"summary": "Against measurements on dense films and bulk glasses of oxides and oxynitrides, this method's mean error, and its root-mean-square error in a change, were: density 1% low and 5% (45 cases); Young's modulus 18% low and 21% (29 cases); index 1% high and 3% (34 cases); dielectric constant κ 3% low and 37% (76 cases); Tauc gap 13% low and 23% (31 cases, and 1 with no value). Over amorphous materials of all sorts, they were 1% high and 2% for 50 bond lengths, and 1% high and 13% for 53 coordination numbers. No formation energy or thermal conductivity was compared.", "properties": {"density": {"bar": "met", "least_change_taken_as_resolved": "12%"}, "Young's modulus": {"bar": "missed, with an error in a change of 21% (23% among films), against a bar of 11% and 64% for predicting no change", "least_change_taken_as_resolved": "26%"}, "refractive index": {"bar": "missed, with an error in a change of 4.1% among films, against a bar of 3.5% and 19% for predicting no change", "least_change_taken_as_resolved": "7%"}, "dielectric constant κ": {"bar": "missed, with an error in a change of 37% (45% among films), against a bar of 15% and 90% for predicting no change", "least_change_taken_as_resolved": "57%"}, "Tauc gap": {"bar": "missed, with an error in a change of 23%, against a bar of 9% and 39% for predicting no change", "least_change_taken_as_resolved": "26%"}, "mean bond length": {"bar": "missed, with an error in a change of 2.7% among films, against a bar of 2% and 22% for predicting no change", "least_change_taken_as_resolved": "4%"}, "mean coordination number": {"bar": "missed, with an error in a change of 13% (15% among films), against a bar of 10% and 69% for predicting no change", "least_change_taken_as_resolved": "17%"}}}, "density_g_per_cm3": {"mean": 3.476, "standard_error": 0.041, "cells": 6}, "youngs_modulus_gpa": {"mean": 68.092, "standard_error": 1.706, "cells": 6}, "refractive_index": {"mean": 1.954, "standard_error": 0.015, "cells": 4}, "static_dielectric_constant": {"mean": 14.313, "standard_error": 0.726, "cells": 4}, "tauc_gap_ev": {"mean": 4.295, "standard_error": 0.044, "cells": 4}, "mean_coordination": {"mean": 4.921, "standard_error": 0.024, "cells": 6}, "mean_bond_length_angstrom": {"mean": 1.842, "standard_error": 0.005, "cells": 6}, "formation_energy_ev_per_atom": {"mean": -2.951, "standard_error": 0.003, "cells": 6}, "reuss_lower_bound_on_youngs_modulus_gpa": 52.408, "neighbours": {"Nb": {"O": {"number": 5.488, "median_distance_angstrom": 1.939}}, "O": {"Nb": {"number": 1.087, "median_distance_angstrom": 1.939}, "Si": {"number": 0.616, "median_distance_angstrom": 1.627}, "Ti": {"number": 0.514, "median_distance_angstrom": 1.896}}, "Si": {"O": {"number": 4.015, "median_distance_angstrom": 1.627}}, "Ti": {"O": {"number": 5.19, "median_distance_angstrom": 1.896}}}, "spectrum": {"note": "Near and below the gap it includes the defect states that so fast a quench leaves.", "photon_energy_ev": [3.3, 3.8, 4.3, 4.8, 5.3, 5.8, 6.3, 6.8, 7.3], "epsilon_2": [0.0, 0.0, 0.04, 0.642, 2.513, 4.018, 4.469, 4.158, 3.616]}, "notes_on_the_results": {"remarks": ["HSE06's highest filled and lowest empty levels at Γ, which may be a defect's, lie 4.08, 4.22, 4.21, 4.27 eV apart in the cells. It puts the six levels on each side of the gap 1.13 eV further apart, on average, than r²SCAN does.", "Tauc's line is fitted to the cells' mean r²SCAN spectrum of independent electrons, raised by that much, where α is 30,000 to 200,000 cm⁻¹. α first reaches 10,000 cm⁻¹ at 4.45 eV and 100,000 cm⁻¹ at 4.95 eV.", "The cells' own indices are 1.919, 1.992, 1.959, 1.946, and those cells' mean density is 3.464 g/cm³."]}, "run_times": ["melt and quench on the learned potential PET-MAD-S 1.6 (with VASP's single points, to correct its pressure), 6 runs (100 to 103 atoms): 3,591 to 7,209 s each on 4 vCPUs (Intel Xeon).", "r²SCAN+rVV10 relaxation in VASP, 6 runs (100 to 103 atoms): 464 to 3,316 s each on 16 vCPUs (AMD EPYC, Intel Xeon).", "r²SCAN response to a field in VASP, 4 runs (100 to 103 atoms): 3,484 to 3,922 s each on 16 vCPUs (AMD EPYC, Intel Xeon).", "r²SCAN response to a field in VASP (again, by damped steps, as the Born charges had missed their sum rule), 2 runs (103 atoms): 3,639 to 8,833 s each on 16 vCPUs (AMD EPYC).", "r²SCAN+rVV10 force constants in VASP, 4 runs (100 to 103 atoms): 642 to 1,808 s each on 16 vCPUs (AMD EPYC).", "r²SCAN+rVV10 elastic constants in VASP, 6 runs (100 to 103 atoms): 952 to 2,631 s each on 16 vCPUs (AMD EPYC, Intel Xeon).", "HSE06 levels in VASP, 4 runs (100 to 103 atoms): 295 to 541 s each on 16 vCPUs (AMD EPYC).", "r²SCAN optical spectrum in VASP, 4 runs (100 to 103 atoms): 727 to 1,623 s each on 16 vCPUs (AMD EPYC, Intel Xeon)."]}